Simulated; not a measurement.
{"formula": "SiBiP", "space_group": "Pc", "property": "relaxed structure and formation energy", "method": {"name": "r²SCAN+rVV10", "program": "our DFT code", "known_error": "On layered crystals in our tests, it missed measured formation enthalpies by 0.08 eV per atom and volumes by 1.9% on average. Its competing phases and elements may have used any of our builds. Put on one zero, their energies agreed within 0.13 meV per atom in nine of ten, but about one magnetic run in fifty ended in another state."}, "notes": ["A learned potential took the relaxation's first steps, and DFT finished it. No distortion of lower symmetry was looked for, except any that an order of spins or orbitals brings, so the crystal may be unstable against one.", "The values with spin–orbit coupling rest on a further run, with no atom moved. All the others leave it out. In our tests on six compounds, our DFT code and VASP differed by 0.01 eV per atom on average in the coupling's effect on the formation energy.", "The hull is built from a list of measured and predicted phases of these elements, in the same method. Most of those were relaxed by a learned potential and then loosely by DFT, which in a few left the potential's cell as it was.", "Without spin–orbit coupling, which lowers free atoms of Tl, Pb, Bi and Po, the cohesive energy is too high.", "The states at the Fermi level are averaged over about 0.1 eV.", "Our list of phases has no other structure of this formula, so none was compared."], "values": {"formation_energy_eV_per_atom": -0.077, "energy_above_hull_meV_per_atom": 38, "cohesive_energy_eV_per_atom": 3.71, "band_gap_eV": 0.0, "states_at_fermi_level_per_eV_per_atom": 0.14, "unenhanced_sommerfeld_coefficient_mJ_per_K2_per_mol_of_atoms": 0.32, "density_g_per_cm3": 5.97, "volume_Å3_per_atom": 24.83, "magnetic_order": "none", "formation_energy_with_spin_orbit_eV_per_atom": -0.066, "band_gap_with_spin_orbit_eV": 0.0, "states_at_fermi_level_with_spin_orbit_per_eV_per_atom": 0.15, "dimensions_of_bonding": 2, "is_polar": true, "nearest_neighbours_Å": {"Si–P": 2.25, "Si–Bi": 2.72}, "neighbours": {"Si": "3 P (1 at 2.25 and 2 at 2.26 Å) and 1 Bi at 2.72 Å [SiP₃Bi tetrahedron, angles 99 to 121°]", "Bi": "1 Si at 2.72 Å and 2 Bi at 3.28 Å", "P": "3 Si (1 at 2.25 and 2 at 2.26 Å)"}, "shortest_distances_of_other_pairs_Å": {"Si–Si": 3.44}, "lowest_mixture_of_other_formulas": [{"formula": "SiP", "space_group": "Cmc2_1", "share_of_atoms": 0.667, "formation_energy_eV_per_atom": -0.172, "structure_is_from": "the Materials Project"}, {"formula": "Bi", "share_of_atoms": 0.333}], "energy_above_that_mixture_meV_per_atom": 38}, "structure": {"cell": {"a": 7.135, "b": 3.454, "c": 6.045, "beta": 89.67}, "sites": [["Si", "2a", 0, 0.2374, 0], ["Bi", "2a", 0.3803, 0.1828, -0.0052], ["P", "2a", 0.8552, 0.2615, 0.6688]], "relaxed_in": "r²SCAN+rVV10", "before_relaxation": {"source": "a calculated one from the Alexandria database", "space_group": "Pc", "cell": {"a": 7.407, "b": 3.463, "c": 6.121, "beta": 93.05}, "sites": [["Si", "2a", 0, 0.2391, 0], ["Bi", "2a", 0.3713, 0.1888, 0.022], ["P", "2a", 0.8594, 0.2598, 0.6595]]}}, "notes_on_the_results": {"notes": ["Through its 3 P, Si shares corners with 6 Si (Si–P–Si 99 to 103°). That count leaves out Bi.", "The strongest bonds, judged by their lengths, form layers, and the shortest contact between those is Bi–P at 3.87 Å.", "The formation energy is relative to diamond Si, rhombohedral Bi and black P (measured enthalpies usually start from red P or else from white P, which lies higher).", "No moments survive from a start with parallel spins."]}, "run_times": {"relaxation_and_ground_state": ["The learned potential PET-MAD, first guess at the structure, which DFT may not use (6 atoms): 15 s on 4 vCPUs (AMD EPYC).", "Our DFT code, r²SCAN+rVV10 single point, 3 runs (6 atoms): from 5 s (60 k-points, spin-polarised) to 26 s (216 k-points, spin-polarised, light settings) on 4 vCPUs, summing to 50 s.", "Our DFT code, r²SCAN+rVV10 relaxation, 2 runs (6 atoms): 15 s (240 k-points, 9 steps) and 27 s (560 k-points, 8 steps) on 16 vCPUs (Intel Xeon).", "Our DFT code, r²SCAN+rVV10 single point with band energies (6 atoms, 288 k-points, bands at 411 k-points): 6 s on 16 vCPUs (AMD EPYC).", "Our DFT code, r²SCAN+rVV10 single point with density of states (6 atoms, 150 k-points, 1,200-point k-mesh for the density of states): 8 s on 16 vCPUs (AMD EPYC).", "Our DFT code, r²SCAN+rVV10+SOC single point with density of states (6 atoms, 150 k-points, 1,200-point k-mesh for the density of states): 22 s on 16 vCPUs (AMD EPYC).", "Together these used 25 vCPU-minutes."]}}